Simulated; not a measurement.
{"formula": "Li3Ta7O19", "space_group": "P6_3/m", "property": "orbital make-up of the electronic states", "method": {"name": "r²SCAN, with Löwdin's projections of the states", "program": "our DFT code", "known_error": "In our tests on 61 crystals, our DFT code and VASP agreed within 0.05 eV on a centre and 1 point on a share nine times in ten, but another choice of orbitals often changes a share by 10 to 60% of itself, and typically moves a centre by 0.1 eV, or by 0.3 for an early metal's d and 0.7 for a metal's p."}, "notes": ["Our DFT code projects the states on free atoms' orbitals, made orthogonal by Löwdin's method, and our own script averages over energy, so counts and shares are approximate.", "A shell's centre is the mean energy of the middle 80% of its filled states, over all its element's atoms, and its marks are the means around their 10% and 90% points. Its count includes its share of the bonds, so a formally empty shell has one too.", "What a shell has below the lowest energy that is counted, as in the 2s bands of N, O and F, is left out, so its count can be short.", "Energies are from the valence-band top, and states are counted down to −12 eV. A shell may have gaps between its marks, so its centre is a mean and needn't be a level. Weight in a distant band can pull a mark far out, and the centre too.", "The shares of the highest filled and the lowest empty state are means over any states that are degenerate with them. Those within 0.3 eV can differ, since a flatter band nearby can outweigh that state.", "The rest of the states lies in shells that aren't named, such as most elements' outer s, or in no orbital, as between the atoms. Most metals' empty p shells aren't projected on, so their neighbours' counts and shares take in part of that weight.", "These states are calculated without spin–orbit coupling, which would split Ta 5d.", "The remaining notes are on the crystal's structure and ground state.", "In a wide-gap oxide of Ti, V, Nb, Ta, Mo or W, the gap in r²SCAN is typically 0 to 15% below the measured edge of absorption, by our tests."], "structure": {"cell": {"a": 6.243, "c": 19.921}, "sites": [["Li", "6g", 0.5, 0, 0], ["Ta", "2b", 0, 0, 0], ["Ta", "12i", 0.0289, 0.3341, 0.155], ["O", "4e", 0, 0, 0.1639], ["O", "4f", "1/3", "2/3", 0.1407], ["O", "6h", 0.0708, 0.3627, 0.25], ["O", "12i", 0.0558, 0.2903, 0.0547], ["O", "12i", 0.088, 0.4217, 0.6496]], "relaxed_in": "r²SCAN", "starting_structure": "a calculated one from the Materials Project"}, "values": {"filled_shells": {"Ta 5d": {"electrons_per_atom": 2.3, "centre_eV": -3.85, "lower_mark_eV": -5.5, "upper_mark_eV": -1.7}, "O 2p": {"electrons_per_atom": 4.9, "centre_eV": -2.45, "lower_mark_eV": -5.1, "upper_mark_eV": -0.5}}, "shares_within_0.3_eV_of_the_valence_band_top_percent": {"O 2p": 97, "Ta 5d": 2, "the rest": 2}, "shares_within_0.3_eV_of_the_conduction_band_bottom_percent": {"Ta 5d": 92, "O 2p": 6, "the rest": 2}, "shares_of_the_highest_filled_state_percent": {"O 2p": 96, "Ta 5d": 2, "the rest": 2}, "shares_of_the_lowest_empty_state_percent": {"Ta 5d": 95, "O 2p": 3, "the rest": 1}}, "ground_state": {"method": "r²SCAN", "program": "our DFT code", "energy_above_hull_meV_per_atom": 66, "magnetic_order": "none"}, "run_times": {"this_property": ["Our DFT code, r²SCAN single point with density of states (58 atoms, 75 k-points, 300-point k-mesh for the density of states): 93 s on 16 vCPUs (AMD EPYC)."]}}